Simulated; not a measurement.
{"formula": "CaAlSiN3", "space_group": "P2_1", "property": "relaxed structure and formation energy", "method": {"name": "r²SCAN", "program": "dft", "known_error": "On compounds other than oxides and halides in our tests, it missed measured formation enthalpies by 0.06 eV per atom and volumes by 1.6% on average. Its competing phases and elements may have used one too. Put on one zero, their energies agreed within 0.13 meV per atom in nine of ten, but about one magnetic run in fifty ended in another state."}, "notes": ["A learned potential took the relaxation's first steps, and DFT finished it. No distortion of lower symmetry was looked for, except any that an order of spins or orbitals brings, so the crystal may be unstable against one.", "The hull is built from a list of measured and predicted phases of these elements, in the same method. Most of those were relaxed by a learned potential and then loosely by DFT, which in a few left the potential's cell as it was.", "A label such as N1 counts that element's sites, in the structure's order.", "The formation energy is relative to fcc Ca, fcc Al, diamond Si and N₂ molecules.", "Our list of phases has no other structure of this formula, so none was compared.", "The gap in r²SCAN is typically 20 to 30% too narrow, by our tests."], "values": {"formation_energy_eV_per_atom": -1.527, "energy_above_hull_meV_per_atom": 0, "cohesive_energy_eV_per_atom": 5.64, "band_gap_eV": 3.83, "gap_is_direct": false, "least_direct_gap_eV": 3.85, "density_g_per_cm3": 3.25, "volume_Å3_per_atom": 11.68, "magnetic_order": "none", "dimensions_of_bonding": 3, "is_polar": true, "nearest_neighbours_Å": {"Si–N": 1.73, "Al–N": 1.86, "Ca–N": 2.41}, "neighbours": {"Ca": "6 N (5 at 2.41 to 2.58 and 1 at 3.17 Å), 3 Si (1 at 3.05 and 2 at 3.18 Å) and 2 Al at 3.06 and 3.16 Å [3 more N at 3.34 to 3.44 Å]", "Al": "4 N (1 at 1.86, 2 at 1.87 and 1 at 1.90 Å) [AlN₄ tetrahedron, angles 106 to 114°]", "Si": "4 N (2 at 1.73, 1 at 1.76 and 1 at 1.77 Å) [SiN₄ tetrahedron, angles 106 to 114°]", "N1": "1 Si at 1.73 Å, 2 Al at 1.86 and 1.87 Å and 1 Ca at 2.41 Å", "N2": "1 Si at 1.73 Å, 1 Al at 1.87 Å (Si–N–Al 145°) and 4 Ca (3 at 2.49 to 2.58 and 1 at 3.17 Å)", "N3": "2 Si at 1.76 and 1.77 Å, 1 Al at 1.90 Å and 1 Ca at 2.42 Å"}, "shortest_distances_of_other_pairs_Å": {"Al–Si": 3.08, "Si–Si": 3.1, "Al–Al": 3.12, "Ca–Ca": 3.29}, "lowest_mixture_of_other_formulas": [{"formula": "CaSiN2", "space_group": "P2_12_12_1", "share_of_atoms": 0.667, "formation_energy_eV_per_atom": -1.449, "structure_is_from": "our own calculations"}, {"formula": "AlN", "space_group": "P6_3mc", "share_of_atoms": 0.333, "formation_energy_eV_per_atom": -1.631, "structure_is_from": "the Materials Project"}], "energy_above_that_mixture_meV_per_atom": -17}, "measured": ["Measured on CaAlSiN3 (orthorhombic, Cmc21): band gap 4.91 eV.", "Measured on CaAlSiN3 (alloy, Cmc21): band gap 5.0 eV.", "Measured on CaAlSiN3 (Cmc21): density 3.26 g/cm³ (Eu2+-activated phosphor).", "Measured on CaAlSiN3 (Cmc21): optical gap 5.3 eV (powder, absorption edge, approximate, diffuse reflection)."], "structure": {"cell": {"a": 5.648, "b": 5.043, "c": 5.662, "beta": 119.6}, "sites": [["Ca", "2a", 0.1905, 0, 0.0059], ["Al", "2a", 0.1683, 0.4686, 0.6528], ["Si", "2a", 0.4833, 0.9722, 0.6499], ["N", "2a", 0.1739, 0.1059, 0.5836], ["N", "2a", 0.2604, 0.5061, 0.0166], ["N", "2a", 0.4213, 0.6305, 0.5672]], "relaxed_in": "r²SCAN", "before_relaxation": {"source": "a guess, made by putting other elements into another crystal's structure, and relaxing or resizing it with learned potentials", "space_group": "P2_1", "cell": {"a": 5.654, "b": 5.053, "c": 5.663, "beta": 119.68}, "sites": [["Ca", "2a", 0.1889, 0, 0.0048], ["Al", "2a", 0.1682, 0.4712, 0.653], ["Si", "2a", 0.4841, 0.975, 0.6503], ["N", "2a", 0.1744, 0.1092, 0.5828], ["N", "2a", 0.2591, 0.5084, 0.0162], ["N", "2a", 0.4204, 0.6338, 0.5667]]}}, "notes_on_the_results": {"notes": ["Through its 6 N, Ca shares edges with 4 Ca, 2 Al and 2 Si, and corners with 4 Ca (Ca–N–Ca 163 to 175°), 3 Al and 3 Si. Through its 4 N, Al shares edges with 2 Ca, and corners with 3 Ca, 2 Al (Al–N–Al 113°) and 5 Si. Through its 4 N, Si shares edges with 2 Ca, and corners with 3 Ca, 5 Al and 2 Si (Si–N–Si 122°).", "The CaSiN₂ in the mixture lies 14 meV per atom below a measured form, which is in space group Pbca (COD 4311197).", "The relaxed crystal is itself among the listed phases, one built by analogy with a form of SrAlSiN₃.", "No moments survive from a start with parallel spins.", "The band gap is indirect, from a point near k = (0, 0.17, 0) to Γ. At their nearest, the two edges' k-points lie 0.21 Å⁻¹ apart. The least direct gap lies at Γ. Here k is in the reciprocal axes of the conventional cell."]}, "run_times": {"relaxation_and_ground_state": ["The learned potential PET-MAD, first guess at the structure, which DFT may not use (12 atoms): 15 s on 4 vCPUs (AMD EPYC).", "r²SCAN single point, 2 runs (12 atoms): 10 s (64 k-points, spin-polarised) and 13 s (256 k-points) on 4 vCPUs (AMD EPYC).", "r²SCAN relaxation (12 atoms, 64 k-points, 5 steps): 9 s on 4 vCPUs (AMD EPYC).", "r²SCAN single point with band energies (12 atoms, 64 k-points, bands at 137 k-points): 8 s on 16 vCPUs (AMD EPYC).", "r²SCAN single point with band energies (12 atoms, 64 k-points, bands at 14 k-points): 11 s on 4 vCPUs (AMD EPYC).", "Together these used 6.0 vCPU-minutes."]}}